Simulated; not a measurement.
{"formula": "CsHoS2", "space_group": "R-3m", "property": "band gap", "method": {"name": "HSE06, without phonons or spin–orbit coupling", "program": "our DFT code", "known_error": "In our tests on six semiconductors with 4f electrons in the core, HSE06's gap was narrower than the measured one, mostly an edge of absorption, by 0.35 eV on average and by up to 0.6."}, "notes": ["Real 4f levels can lie within the gap, and absorb light below it.", "Coordinates of k are in the reciprocal axes of the conventional cell.", "The remaining notes are on the crystal's structure and ground state.", "Ho is calculated as trivalent, with its 4f electrons held in the core, so their moment and levels are left out. Its PAW file is pslibrary's, regenerated with an added f projector that was set by agreement with VASP."], "values": {"band_gap_eV": 2.99, "gap_type": "indirect", "valence_top_at": "Γ", "conduction_bottom_at": "zone-boundary point k = (0, 0.5, 1)", "least_direct_gap_eV": 3.65, "least_direct_gap_at": "zone-boundary point k = (0, 0.5, 1)"}, "structure": {"cell": {"a": 4.032, "c": 24.042}, "sites": [["Cs", "3a", 0, 0, 0], ["Ho", "3b", 0, 0, 0.5], ["S", "6c", 0, 0, 0.2274]], "relaxed_in": "r²SCAN+rVV10", "starting_structure": "a calculated one from the Materials Project"}, "ground_state": {"method": "r²SCAN+rVV10", "program": "our DFT code", "energy_above_hull_meV_per_atom": 0, "band_gap_eV": 2.4, "magnetic_order_without_4f_moments": "none"}, "run_times": {"this_property": ["Our DFT code, HSE06 single point with band energies (4 atoms, 100 k-points, bands at 1 k-point): 18 s on 16 vCPUs (AMD EPYC)."]}}